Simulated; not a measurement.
{"formula": "NbPt4Be3", "space_group": "P4/mmm", "property": "electric field gradients and quadrupole couplings", "method": {"name": "r²SCAN", "program": "dft", "known_error": "These runs use's own PAW data, which differ from the ground state's."}, "notes": ["The gradients are for atoms at rest. Vzz is the tensor's principal value of largest size. A coupling is the size of eQVzz/h, for the isotope's tabulated quadrupole moment Q (Stone, IAEA, INDC(NDS)-0833, 2021). A site's number counts its element's sites in the structure's order.", "Spin–orbit coupling is left out, which can move the gradients at and beside Pt. In our tests it moved some heavy elements' by next to nothing, and Bi's in Bi₂Se₃ by over half."], "values": {"sites": {"Nb": {"Vzz_1e21_V_per_m2": -1.12, "asymmetry": 0.0, "isotope": "93Nb", "quadrupole_coupling_size_MHz": 8.69, "highest_NQR_line_MHz": 1.45}, "Pt1": {"Vzz_1e21_V_per_m2": -4.13, "asymmetry": 0.0, "Vzz_axis": "along c"}, "Pt2": {"Vzz_1e21_V_per_m2": -2.16, "asymmetry": 0.0, "Vzz_axis": "along c"}, "Be1": {"Vzz_1e21_V_per_m2": 0.02}, "Be2": {"Vzz_1e21_V_per_m2": -0.01}}}, "structure": {"cell": {"a": 2.798, "c": 12.767}, "sites": [["Nb", "1a", 0, 0, 0], ["Pt", "2h", 0.5, 0.5, 0.1634], ["Pt", "2h", 0.5, 0.5, 0.3886], ["Be", "1b", 0, 0, 0.5], ["Be", "2g", 0, 0, 0.2727]], "relaxed_in": "r²SCAN", "starting_structure": "a guess, made by putting other elements into another crystal's structure, and relaxing or resizing it with learned potentials"}, "ground_state": {"method": "r²SCAN", "program": "dft", "energy_above_hull_meV_per_atom": 0, "magnetic_order": "none"}, "notes_on_the_results": {"notes": ["By Löwdin's projections in the DFT code, Pt1's d orbitals hold 8.85 electrons, and dxy + dx²−y² − (dxz + dyz)/2 − dz² is −0.03, with z along the axis of Vzz; Pt2's d orbitals hold 8.87 electrons, and dxy + dx²−y² − (dxz + dyz)/2 − dz² is −0.01, with z along the axis of Vzz. These counts move charge from anions to cations, so they compare only between sites with like neighbours, and to about 0.03 electron. A positive imbalance makes Vzz more positive, but uneven p orbitals, which aren't counted, often outweigh it.", "The gradient at Pt1 and Pt2 is what is left of large parts that cancel.", "At Nb, Be1 and Be2, a coarser mesh of k-points may change the gradient by up to a quarter, or by 0.04 × 10²¹ V/m² where it is small.", "We haven't compared a gradient at Pt1 and Pt2 with measurement, so the known error doesn't cover it.", "At Be1 the asymmetry comes out as 0.00, and 9Be's coupling and highest NQR line as 0.025 and 0.012 MHz. Only Vzz is given as a value, and it shows only that the gradient is near zero, since in a metal so small a one may be mostly the k-mesh's noise.", "At Be2 the asymmetry comes out as 0.00, and 9Be's coupling and highest NQR line as 0.0066 and 0.0033 MHz. Only Vzz is given as a value, and it shows only that the gradient is near zero, since in a metal so small a one may be mostly the k-mesh's noise."]}, "run_times": {"this_property": ["r²SCAN single point with electric field gradients (8 atoms, 4,096 k-points): 39 s on 4 vCPUs (Intel Xeon).", "r²SCAN single point with electric field gradients on a coarser k-mesh as a check (8 atoms, 1,944 k-points): 29 s on 4 vCPUs (Intel Xeon).", "r²SCAN single point (8 atoms, 900 k-points): 8 s on 4 vCPUs (AMD EPYC).", "Together these used 5.1 vCPU-minutes."]}}